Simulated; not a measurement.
{"formula": "TaFe2Ni9", "space_group": "P4/mmm", "property": "magnetic ground state among collinear orders", "method": {"name": "r²SCAN", "program": "dft", "known_error": "On metals of V to Ni other than oxides and halides in our tests, it told rightly whether a magnet has a net moment or is an antiferromagnet in 82 of 96, made strong magnets' net moments 14% too large on average, and gave moments to 13 of 22 that have no magnetic order. Its competing phases and elements may have used any of our builds. Put on one zero, their energies agreed within 0.13 meV per atom in nine of ten, but about one magnetic run in fifty ended in another state."}, "notes": ["The moments are spins alone, and a site's is that within a sphere whose radius is about 0.4 of its atom's shortest bond.", "A label such as Ni2 counts that element's sites, in the structure's order.", "The values with spin–orbit coupling rest on a further run, with no atom moved and the spins started along c. All the others leave it out.", "r²SCAN puts the magnetic metals Cr, Fe and Co too low in energy beside many of their compounds, so one that has been made can seem unstable, most of all where that element is among its competing phases.", "Plain r²SCAN's moments in the antiferromagnetic metals that we tested were about right where the measured ones are large, but 1 to 2 μB too high where those are about 2 μB or less. Plain r²SCAN also gives moments, small or large, to many metals that have no magnetic order."], "caution": "Some of these results are doubtful; see the notes after them.", "structure": {"cell": {"a": 3.564, "c": 10.631}, "sites": [["Ta", "1a", 0, 0, 0], ["Fe", "2g", 0, 0, 0.3398], ["Ni", "1c", 0.5, 0.5, 0], ["Ni", "2e", 0, 0.5, 0.5], ["Ni", "2h", 0.5, 0.5, 0.3362], ["Ni", "4i", 0, 0.5, 0.1728]], "relaxed_in": "r²SCAN", "starting_structure": "a calculated one from the Alexandria database"}, "values": {"magnetic_order": "antiferromagnetic", "kind_of_order_is_decided_in_this_method": false, "net_moment_μB_per_formula_unit": 0.0, "site_moments_μB": {"Fe": [3.28, -3.28], "Ni2": [0.79, -0.79], "Ni3": [0.69, -0.69], "Ni4": [0.41, -0.41]}, "with_spin_orbit": {"sizes_of_spin_moments_μB": {"Fe": 3.27, "Ni": {"from": 0.0, "to": 0.77}}}, "without_it_on_the_same_k_points": {"sizes_of_spin_moments_μB": {"Fe": 3.27, "Ni": {"from": 0.0, "to": 0.78}}}, "list_of_orders": [{"order": "the ground state's order (spins opposed in none of the Fe–Fe pairs at 3.41 Å, none at 3.56 Å and all at 7.23 Å)", "energy_meV_per_magnetic_atom": -2.9}, {"order": "parallel spins", "energy_meV_per_magnetic_atom": 0}, {"order": "spins opposed in all of the Fe–Fe pairs at 3.41 Å, none at 3.56 Å and all at 7.23 Å", "energy_meV_per_magnetic_atom": 54}, {"order": "spins opposed in all of the Fe–Fe pairs at 3.41 Å, none at 3.56 Å and none at 7.23 Å", "energy_meV_per_magnetic_atom": 54}]}, "ground_state": {"method": "r²SCAN", "program": "dft", "energy_above_hull_meV_per_atom": 25}, "notes_on_the_results": {"notes": ["By their coarse meshes of k-points, the list's energies can be several meV off.", "The magnetic order is undecided, since the lowest states are too close to rank with confidence. One of them has a net moment of 10.4 μB per formula unit, and the values are for another. Spins are parallel out to 7.13 Å, and opposed in all of the Ni3–Ni3 pairs at 7.15 Å and in all of the Fe–Fe pairs at 7.23 Å. That leaves out the Ni atoms with smaller moments. The spins form (001) layers 1.7 to 7.2 Å apart, three up and three down.", "This is the lowest state found from 14 collinear starts. The list's distances and energies, per magnetic atom, are from rougher runs with fewer k-points, on the structure relaxed from parallel spins. With the full k-points, and relaxed only where that promised a gain, this state lies 2.9 meV per magnetic atom below parallel spins. Relaxing this order promised next to no gain, so its structure is the one to which the parallel start relaxed. The list leaves out further states, from +76 up. The atoms that count as magnetic here are all of the Fe and 4/9 of the Ni."]}}